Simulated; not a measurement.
{"formula": "Ba6Ge25", "space_group": "P4_132", "property": "sound speeds, the Debye temperature, and rough estimates of the thermal conductivity", "method": {"name": "Christoffel's equation for sound, starting from the crystal as relaxed in PBE+D3", "program": "dft", "run_in": "PBE+D3", "by_quantity": ["Debye temperature, longitudinal speed of sound, transverse speed of sound: PBE+D3, from the elastic constants"], "in_general": "The elastic constants, from strained cells in the ground state's own method, give the speeds and the Debye temperature. Cahill's model gives the conductivity of a glass, and Slack's formula a rough one for the crystal, with no scattering calculated and the anharmonicity guessed from Poisson's ratio. In our test on 51 measured crystals, with r²SCAN's elastic constants, Slack's was typically off by a factor of 2.6, either way. The ground state's own program gives the stresses. Our own scripts fit the elastic constants to them, and apply the published formulas."}, "caution": "Some of these results are doubtful; see the notes after them.", "structure": {"cell": {"a": 14.564}, "sites": [["Ba", "4a", 0.375, 0.375, 0.375], ["Ba", "8c", 0.0589, 0.0589, 0.0589], ["Ba", "12d", 0.125, 0.1904, 0.4404], ["Ge", "8c", 0.2225, 0.2225, 0.2225], ["Ge", "8c", 0.8254, 0.8254, 0.8254], ["Ge", "12d", 0.125, 0.8302, 0.0802], ["Ge", "24e", -0.0005, 0.2983, 0.0424], ["Ge", "24e", 0.0111, 0.3766, 0.3156], ["Ge", "24e", 0.0849, 0.584, 0.65]], "relaxed_in": "PBE+D3", "starting_structure": "a measured one from the Crystallography Open Database"}, "values": {"longitudinal_sound_speed_of_a_polycrystal_in_km/s": 3.63, "shear_sound_speed_of_a_polycrystal_in_km/s": 2.05, "Debye_mean_of_the_sound_speeds_in_km/s": 2.28, "highest_sound_speed_in_any_direction_in_km/s": 3.64, "lowest_sound_speed_in_any_direction_in_km/s": 2.04, "acoustic_impedance_of_a_polycrystal_in_MRayl": 20.6, "Debye_temperature_from_the_elastic_constants_in_K": 233, "least_lattice_thermal_conductivity_at_300_K_by_Cahill's_model_in_W/(m_K)": 0.49, "lattice_thermal_conductivity_at_300_K_by_Slack's_formula_in_W/(m_K)": null}, "notes_on_the_results": {"notes": ["Sound, from the elastic constants by the DFT code's PBE+D3: in a polycrystal 3.63 km/s lengthwise and 2.05 in shear, from a bulk modulus of 43.0 GPa, a shear modulus of 23.9 GPa and a density of 5.68 g/cm³. Its acoustic impedance is 20.6 MRayl.", "The three waves' speeds in km/s are 3.62, 2.06 and 2.06 along a. Over all directions they range from 2.04 to 3.64.", "Debye temperature: 233 K, from a mean speed of 2.28 km/s, which is over the single crystal's directions and weights the slowest waves most.", "Cahill's model gives 0.49 W/(m K) at 300 K for the conductivity that its lattice would have as a glass, which is roughly the least that it could have.", "In PBE+D3 it is a metal, whose electrons carry and scatter heat, so Slack's estimate is left out.", "A strain moves atoms by up to 0.17 Å, so a constant may depend on the strain's size."]}, "run_times": {"this_calculation": ["PBE+D3 relaxation in a fixed cell for the elastic constants, 4 runs (124 atoms, 5×5×5 k-mesh): from 1.7 h (10 steps) to 9.6 h (12 steps) on 32 vCPUs (AMD EPYC), summing to 23 h.", "PBE+D3 relaxation in a fixed cell for the elastic constants, 3 runs (124 atoms, 5×5×5 k-mesh): from 61 min (3 steps) to 88 min (5 steps) on 16 vCPUs, summing to 3.9 h.", "PBE+D3 single point for the elastic constants (124 atoms, 5×5×5 k-mesh): 29 min on 16 vCPUs (Intel Xeon).", "Together these used 798 vCPU-hours."]}}